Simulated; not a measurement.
{"material": "amorphous SiO₂/largely crystalline HfO₂ with an oxide layer of 75% Al and 25% Ac", "family": "dipole layers between amorphous silica and largely crystalline hafnia", "design": {"dopant": "Ac", "codopant": "Al", "share": 75}, "added_cations_1e14_per_cm2": {"Ac": 1.81, "Al": 5.44}, "method": "Learned potentials made this structure. NEP89 quenched the two films, and PET-MAD relaxed them, and then, with every mass set to 25 u, melted the middle of the stack at 5000 K, held it at 3200 K for 4.5 ps, cooled it to 1400 K in 9 ps and then to 100 K, and relaxed it. r²SCAN in our DFT code at 500 eV (PAW, Γ point, dipole correction) then relaxed it for up to 12 steps, towards 0.12 eV/Å. Atoms tagged 0 stayed where the potentials put them, and those tagged 2 moved as one body. The undoped stacks' and crystalline oxides' values were calculated beforehand in our DFT code, with the same PAW files. A threshold shift is the vacuum step of a blank, which is the same stack with a layer of HfO₂, less this stack's.", "check_against_measurements": {"summary": "This method missed its check against measured shifts twice. At first, against the stack with no layer, only three of La, Al, Y, Mg and Sc had the right sign, where four were asked. The blank was brought in after that, and Ti, Ta, Sr and three lanthanides were tried, the last with Y standing in for them in the melt. Differences between layers were then 0.32 V off (root mean square), where 0.25 was allowed and predicting no change gives 0.44. Against the blank, ten of the 11 shifts were too negative, and two of the three measured as positive weren't reproduced. The most negative shift was about twice the largest reported for it, and for the four new elements with negative measured shifts, differences were no better than predicting none. So the check supports a large change's direction, and not its size. Most measured doses are unknown, and two values are inferred from abstracts. The other elements, and the gap, thickness and energy, are unchecked.", "properties": {"threshold shift": {"bar": "missed, with differences between layers 0.32 V off, where 0.25 was allowed and predicting no change gives 0.44, and two of three measured positive shifts not reproduced", "least_change_taken_as_resolved": "0.75 V"}}}, "limits": "There is no silicon channel, gate metal or fixed charge, and the layer was put at the interface by hand. The potentials have no explicit long-range electrostatics. PET-MAD's energies favour large dipoles more than r²SCAN's do, so it probably exaggerates differences between layers. The slab's free faces can set its gap. The melt's height is fixed by an assumed volume for each oxide, which the added thickness mostly repeats.", "zero_of_the_shifts": "The blank only adds HfO₂ to HfO₂, which should shift nothing, yet its vacuum step lies 0.26 ± 0.05 V from that of the stack with no layer, for an unknown cause. So the zero of these shifts is unsure by about that much, and those from the blank were mostly more negative than the measured ones. This layer's mean shift is negative from the blank and positive from the stack with no layer, so the calculation doesn't show which way it moves a threshold.", "cells": 128, "threshold_shift_V": {"mean": -0.082, "standard_error": 0.082}, "added_thickness_angstrom": {"mean": 2.265, "standard_error": 0.022}, "slab_gap_r2SCAN_plus_HSE06_opening_eV": {"mean": 4.918, "standard_error": 0.042}, "energy_per_cation_from_crystalline_oxide_eV": {"mean": 0.017, "standard_error": 0.033}, "single_cells_shifts_V": [1.94, -0.35, 0.56, -0.1, -0.36, 1.02, -0.98, -2.34, -0.31, -0.23, 0.29, 0.23, 0.26, -0.34, 0.8, 1.3, -1.82, -0.3, 0.57, 0.37, -0.04, -1.47, -0.53, 0.18, 0.24, -0.78, -1.13, -1.92, -0.12, 0.9, -0.21, -1.26, -0.94, 1.53, 0.61, 0.07, -0.32, -0.54, -1.45, 1.23, -0.95, 0.57, -0.68, -0.27, 0.63, -0.21, 0.76, 0.71, 1.03, 1.51, 1.14, 0.22, 0.84, 0.97, 0.81, 0.88, 0.26, -0.01, -0.11, 0.47, -1.62, 1.49, -0.39, -0.76, -0.04, -0.35, 1.04, 0.72, -0.72, -0.02, -2.1, 0.41, 0.88, 0.75, 0.63, -0.45, 1.05, -1.02, -0.79, -0.55, 0.53, 1.07, 0.36, -0.18, 0.55, -0.3, -0.18, 1.25, -0.83, -0.14, 0.11, -0.94, 0.46, -0.9, 0.42, 1.39, -1.74, -0.93, -0.5, -2.15, -2.16, -2.47, -1.23, 0.02, 0.4, 1.19, 0.34, 1.34, 0.35, 0.51, -1.68, -0.87, 0.55, -1.54, -0.08, 0.08, -0.6, -0.62, -1.55, -0.49, -0.85, 0.17, 0.12, 0.58, 0.04, -0.92, 0.62, -0.09], "report": "Means over 128 cells, each ± its standard error. Learned potentials melted, quenched and relaxed them, and r²SCAN relaxed their middles further.\nThreshold shift from the blank: −0.08 ± 0.08 V. Single cells scatter by 0.93 V, with quartiles of −0.69, −0.03 and +0.57 V.\nThat is a dipole of −0.03 ± 0.03 D for each added cation, counted positive where the hafnia's side is positive.\nFrom the stack with no layer, the shift would be +0.18 ± 0.08 V. The check against measurements didn't settle which zero is better. The two zeros give opposite signs here.\nFormal ionic charges on the same atoms, with no electronic screening, would give +0.23 ± 0.30 V from the blank.\nIn 4 of the cells, HSE06 at fixed atoms moves the shift by +0.02 ± 0.02 V. That isn't included.\nNo measured shift was compared for Ac.\nMeasured with Al alone, in other stacks: +40 mV for each 10¹⁴/cm² (Suarez-Segovia et al., IEEE Electron Device Letters), and +0.12 V for 0.56 nm of its oxide (Zheng et al., IEEE Transactions on Electron Devices, 2022).\nAc: effective coordination number 5.5, with Ac–O bonds of 2.53 Å. Of its oxygens, 46% also bind Si and 51% Hf. Its depths have a standard deviation of 1.5 Å.\nAl: effective coordination number 4.1, with Al–O bonds of 1.79 Å. Of its oxygens, 40% also bind Si and 56% Hf. Its depths have a standard deviation of 1.8 Å.\nAgainst the stack with no layer, Si–O–Si bridges change by −2.1 ± 0.2 a cell, and oxygens on just one Si by +4.2 ± 0.3. Against the blank, whose HfO₂ itself opens about two bridges, they change by −0.1 ± 0.2 and +0.1 ± 0.3.\nThickness added to the stack with no layer: +2.26 ± 0.02 Å. The melt was held 2.29 Å taller, by an assumed 31.6 Å³ for each added cation with its oxygen, so this thickness mostly repeats an input.\nGap of the whole slab: 4.92 ± 0.04 eV, against 5.09 in the blank. It is r²SCAN's mean of 3.85 eV, plus the 1.07 eV that HSE06 adds in 4 of the cells.\nIn r²SCAN the highest filled state lies 94% on O, with 19% in the two unmelted outer layers. In r²SCAN the lowest empty state lies 50% on Hf, 45% on O, with 69% in the two unmelted outer layers. A state's shares are as our DFT code divides it among the atoms, and another division would give other shares.\nEnergy to take in a cation from Ac₂O₃ (space group 164, relaxed in r²SCAN in VASP) and Al₂O₃ (space group 167, relaxed in r²SCAN in VASP): +0.02 ± 0.03 eV. It includes what the fast quench leaves in the glass.\nr²SCAN's root mean square force on the melted atoms was 0.26 eV/Å before it relaxed them. The largest force left in a cell has a median of 0.10 eV/Å, and is at most 1.42.", "run_times": ["melt and quench of 2 cells with the learned potential PET-MAD, 64 runs (164 atoms): 2,962 to 7,570 s each on 4 vCPUs (AMD EPYC).", "r²SCAN relaxation in our DFT code, 128 runs (164 atoms): 256 to 1,338 s each on 16 vCPUs (AMD EPYC, Intel Xeon).", "HSE06 single point in our DFT code, 4 runs (164 atoms): 573 to 1,251 s each on 16 vCPUs (AMD EPYC, Intel Xeon)."]}